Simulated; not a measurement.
{"formula": "Ba2GaSb2", "space_group": "C2/m", "property": "electric field gradients and quadrupole couplings", "method": {"name": "r²SCAN+rVV10", "program": "dft", "known_error": "In our tests on 74 crystals, 83 quadrupole couplings of various elements lay typically 10% from the measured ones, and within 25% four times in five, though small ones can be far off."}, "notes": ["The gradients are for atoms at rest. Vzz is the tensor's principal value of largest size. A coupling is the size of eQVzz/h, for the isotope's tabulated quadrupole moment Q (Stone, IAEA, INDC(NDS)-0833, 2021). A site's number counts its element's sites in the structure's order.", "Spin–orbit coupling is left out, which can move the gradients at and beside Sb. In our tests it moved some heavy elements' by next to nothing, and Bi's in Bi₂Se₃ by over half."], "caution": "Some of these results are doubtful; see the notes after them.", "structure": {"cell": {"a": 12.857, "b": 4.519, "c": 13.156, "beta": 114.35}, "sites": [["Ba", "4i", 0.0786, 0, 0.4117], ["Ba", "4i", 0.3322, 0, 0.8557], ["Ga", "4i", 0.4265, 0, 0.217], ["Sb", "4i", 0.0768, 0, 0.8963], ["Sb", "4i", 0.3285, 0, 0.359]], "relaxed_in": "r²SCAN+rVV10", "starting_structure": "a calculated one from the Alexandria database"}, "values": {"sites": {"Ba1": {"Vzz_1e21_V_per_m2": 7.36, "asymmetry": 0.36, "isotope": "137Ba", "quadrupole_coupling_size_MHz": 42.0, "highest_NQR_line_MHz": 21.5}, "Ba2": {"Vzz_1e21_V_per_m2": 2.11, "asymmetry": 0.77, "isotope": "137Ba", "quadrupole_coupling_size_MHz": 12.0, "highest_NQR_line_MHz": 6.58}, "Ga": {"Vzz_1e21_V_per_m2": 2.58, "asymmetry": 0.37, "isotope": "69Ga", "quadrupole_coupling_size_MHz": 10.7, "highest_NQR_line_MHz": 5.46}, "Sb1": {"Vzz_1e21_V_per_m2": -21.0, "asymmetry": 0.84, "Vzz_axis": "along a", "isotope": "121Sb", "quadrupole_coupling_size_MHz": 276, "highest_NQR_line_MHz": 74.9}, "Sb2": {"Vzz_1e21_V_per_m2": 21.4, "asymmetry": 0.64, "Vzz_axis": "towards a neighbouring Ga", "isotope": "121Sb", "quadrupole_coupling_size_MHz": 281, "highest_NQR_line_MHz": 78.9}}}, "ground_state": {"method": "r²SCAN+rVV10", "program": "dft", "energy_above_hull_meV_per_atom": 100, "magnetic_order": "none"}, "notes_on_the_results": {"notes": ["By Löwdin's projections, Sb1's p orbital along the axis of Vzz holds 1.34 electrons, and the two across it 1.11 each on average; Sb2's p orbital along the axis of Vzz holds 1.09 electrons, and the two across it 1.33 each on average. These counts move charge from anions to cations, so they compare only between sites with like neighbours, and to about 0.03 electron. In our tests such counts followed large changes of a gradient, but not always those of about 10%.", "At Ba1, Ba2 and Ga, a coarser mesh of k-points may change the gradient by up to a quarter, or by 0.04 × 10²¹ V/m² where it is small.", "Where the asymmetry is near 1, Vzz's sign and axis say little."]}, "run_times": {"this_property": ["r²SCAN+rVV10 single point with electric field gradients, 2 runs (10 atoms): 39 s (540 k-points) and 78 s (1,152 k-points) on 16 vCPUs (Intel Xeon).", "r²SCAN+rVV10 single point (10 atoms, 288 k-points): 37 s on 16 vCPUs (Intel Xeon).", "Together these used 41 vCPU-minutes."]}}